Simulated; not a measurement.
{"formula": "Ca3MoO6", "space_group": "P2_1/c", "property": "vacancy", "of": {"defect": "O vacancy", "site": ["O", "4e", 0.1657, 0.1753, 0.4492], "charge": 0}, "method": {"name": "r²SCAN supercell, relaxed in a fixed cell", "program": "dft", "known_error": "In 25 pure metals the vacancy's energy was 0.3 eV from the measured one on average and up to 1.1 eV off, and O's in twelve oxides 0.8 eV and up to 1.9; no alloy or metallic compound was checked, and of magnetic compounds only two oxides, whose O vacancies were 0.3 and 0.9 eV too high."}, "notes": ["It is in a supercell of 80 atoms that repeats every 11.0 Å.", "In the compound the chemical potential of O is at most its element's, and wherever it is lower, the vacancy costs less by as much.", "This functional tends to spread electrons that may really be localised, with a distortion and a deep level, and no starting structure was made to localise a single one.", "Only the neutral defect was calculated, though in a crystal with a gap a charged one may cost less.", "An element's sites are numbered in the order in which the structure lists them.", "The remaining notes are on the crystal's structure and ground state.", "The gap in r²SCAN is typically 20 to 30% too narrow, by our tests."], "caution": "Some of these results are doubtful; see the notes after them.", "structure": {"cell": {"a": 5.513, "b": 5.811, "c": 9.677, "beta": 124.51}, "sites": [["Ca", "2a", 0, 0, 0], ["Ca", "4e", 0.2262, 0.0601, 0.7433], ["Mo", "2d", 0.5, 0, 0.5], ["O", "4e", 0.1657, 0.1753, 0.4492], ["O", "4e", 0.2607, 0.725, 0.4279], ["O", "4e", 0.3914, 0.054, 0.2753]], "relaxed_in": "r²SCAN", "starting_structure": "a calculated one from the Alexandria database"}, "values": {"formation_energy_with_its_atom_put_in_its_element_eV": 4.83, "the_same_with_no_atom_moved_eV": 5.96, "element_as": "O₂ molecules", "change_of_net_moment_muB": null}, "ground_state": {"method": "r²SCAN", "program": "dft", "energy_above_hull_meV_per_atom": 8, "magnetic_order": "none"}, "notes_on_the_results": {"notes": ["Of the sites that DFT relaxed, the cheapest is O1.", "Relaxing moves the nearest atoms: 1 Mo by 0.06 Å outwards; 1 Ca by 0.01 Å inwards. The distances that shorten by 0.4 Å or more, to under 3.6 Å, are 1 Ca–O from 2.97 to 2.43 Å, 1 Ca–O from 3.95 to 2.52 Å, 2 Ca–O from 2.97 to 2.54 Å, 1 Ca–O from 3.37 to 2.97 Å, 1 Ca–O from 4.20 to 3.43 Å, 1 Ca–O from 3.88 to 3.46 Å and 4 more, which may include new bonds. One further O atom moves by 1.5 Å.", "It has no moment. A state with 2.0 μB lies 0.21 eV lower in this cell. It was set aside, since it lies higher once each has its estimated correction for band filling. That estimate is rough for such a vacancy, so its moment is unsure. The crystal's gap in r²SCAN is 2.78 eV, and the vacancy leaves 2.0 electrons in the conduction band or near it. Electrons or holes crowd the band of so small a cell, and an estimate of that, 0.36 eV, has been taken off the energy. Even so, the vacancy's energy can lie 0.5 eV from a lone one's.", "A learned potential (PET-OMat) gave DFT its first guesses. It also pushed the atoms around this vacancy to look for other minima, and the lowest that it reached in that way led DFT to the same energy as another starting structure. From the undistorted crystal, DFT reached the same energy. Also relaxed: O2, 0.11 eV higher (its largest move is Mo's 0.35 Å and its highest filled level lies about 3.0 eV above the valence band); O3, 0.23 eV higher, but 0.11 eV lower without our estimates for crowded bands (its largest move is O's 0.60 Å and its highest filled level lies about 2.8 eV above the valence band).", "The remaining notes are on the crystal's structure and ground state.", "The crystal lies 8 meV per atom above another structure of this formula, one from Alexandria in space group R-3."]}, "run_times": {"this_property": ["The learned potential PET-OMat, relaxations of a supercell with a vacancy (79 atoms, 3 defect positions): 93 s on 16 vCPUs (AMD EPYC).", "r²SCAN relaxation in a fixed cell, 15 runs (6 k-points): from 28 s (80 atoms, 6 steps) to 2.3 min (79 atoms, spin-polarised, 12 steps) on 16 vCPUs, summing to 21 min.", "r²SCAN single point, 27 runs (79 atoms): from 21 s (6 k-points) to 99 s (16 k-points, spin-polarised) on 16 vCPUs (AMD EPYC), summing to 20 min.", "r²SCAN single point, 2 runs (20 atoms): 7 s (24 k-points) and 15 s (64 k-points) on 4 vCPUs (AMD EPYC).", "r²SCAN single point, 2 runs (79 atoms, 6 k-points, spin-polarised): 3.1 to 3.4 min each on 4 vCPUs (Intel Xeon).", "Together these used 12 vCPU-hours.", "Its runs, timed or not, include those on the perfect crystal, but not any shared ones behind its element's energy."]}}